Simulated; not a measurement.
{"formula": "BaSrMnS3", "space_group": "Pnma", "property": "relaxed structure and formation energy", "method": {"name": "r²SCAN+rVV10", "program": "dft", "known_error": "On compounds with a large volume per atom in our tests, it missed measured formation enthalpies by 0.06 eV per atom and volumes by 1.7% on average. Its competing phases and elements may have used any of our builds. Put on one zero, their energies agreed within 0.13 meV per atom in nine of ten, but about one magnetic run in fifty ended in another state."}, "notes": ["A learned potential took the relaxation's first steps, and DFT finished it. No distortion of lower symmetry was looked for, except any that an order of spins or orbitals brings, so the crystal may be unstable against one.", "The hull is built from a list of measured and predicted phases of these elements, in the same method. Most of those were relaxed by a learned potential and then loosely by DFT, which in a few left the potential's cell as it was.", "In our tests the cohesive energies of 22 transition metals missed by 0.4 eV per atom on average, and a compound carries its elements' errors in proportion.", "A label such as S1 counts that element's sites, in the structure's order.", "Our list of phases has no other structure of this formula, so none was compared.", "Its gap is called direct or indirect in the zone of the magnetic cell, which is twice as large as the crystal's primitive cell and folds its bands.", "Without a U, the gap in r²SCAN+rVV10 of a compound with moments on an open d shell can be several times too narrow.", "r²SCAN+rVV10 can choose the wrong magnetic order, or give one to a crystal that really has none."], "structure": {"cell": {"a": 8.631, "b": 4.132, "c": 17.022}, "sites": [["Ba", "4c", 0.2377, 0.25, 0.0423], ["Sr", "4c", 0.0787, 0.25, 0.782], ["Mn", "4c", 0.1274, 0.25, 0.3647], ["S", "4c", 0.0016, 0.25, 0.6025], ["S", "4c", 0.1826, 0.25, 0.228], ["S", "4c", 0.3791, 0.25, 0.4199]], "relaxed_in": "r²SCAN+rVV10", "before_relaxation": {"source": "a calculated one from the Open Quantum Materials Database", "space_group": "Pnma", "cell": {"a": 8.666, "b": 4.187, "c": 17.112}, "sites": [["Ba", "4c", 0.2398, 0.25, 0.042], ["Sr", "4c", 0.0814, 0.25, 0.7808], ["Mn", "4c", 0.1288, 0.25, 0.3643], ["S", "4c", 0.0022, 0.25, 0.6034], ["S", "4c", 0.1792, 0.25, 0.2286], ["S", "4c", 0.3771, 0.25, 0.4197]]}}, "values": {"formation_energy_eV_per_atom": -2.034, "energy_above_hull_meV_per_atom": 12, "cohesive_energy_eV_per_atom": 4.84, "band_gap_eV": 1.91, "gap_is_direct": true, "least_direct_gap_eV": 1.91, "density_g_per_cm3": 4.11, "volume_Å3_per_atom": 25.29, "magnetic_order": "antiferromagnetic", "kind_of_order_is_decided_in_this_method": true, "net_moment_μB_per_formula_unit": 0.0, "dimensions_of_bonding": 3, "is_polar": false, "nearest_neighbours_Å": {"Mn–S": 2.37, "Sr–S": 3.06, "Ba–S": 3.1}, "neighbours": {"Ba": "7 S at 3.10 to 3.36 Å", "Sr": "7 S (4 at 3.06, 1 at 3.13 and 2 at 3.15 Å)", "Mn": "4 S (1 at 2.37, 1 at 2.38 and 2 at 2.41 Å) [MnS₄ tetrahedron, angles 102 to 118°]", "S1": "2 Mn at 2.41 Å (118° apart), 1 Sr at 3.13 Å and 3 Ba (2 at 3.22 and 1 at 3.36 Å)", "S2": "1 Mn at 2.38 Å, 4 Sr at 3.06 Å and 1 Ba at 3.20 Å", "S3": "1 Mn at 2.37 Å, 3 Ba (2 at 3.10 and 1 at 3.16 Å) and 2 Sr at 3.15 Å"}, "shortest_distances_of_other_pairs_Å": {"Sr–Mn": 3.56, "Ba–Mn": 3.72}, "lowest_mixture_of_other_formulas": [{"formula": "BaMnS2", "space_group": "Pnma", "share_of_atoms": 0.667, "formation_energy_eV_per_atom": -1.825, "structure_is_from": "the Materials Project"}, {"formula": "SrS", "space_group": "Fm-3m", "share_of_atoms": 0.333, "formation_energy_eV_per_atom": -2.489, "structure_is_from": "the Materials Project"}], "energy_above_that_mixture_meV_per_atom": 12}, "notes_on_the_results": {"notes": ["Through its 7 S, Ba shares edges with 6 Ba, 5 Sr and 3 Mn, and corners with 3 Sr and 4 Mn. Through its 7 S, Sr shares faces with 2 Sr, edges with 5 Ba, 2 Sr and 4 Mn, and corners with 3 Ba and 4 Sr. Through its 4 S, Mn shares edges with 3 Ba and 4 Sr, and corners with 4 Ba and 2 Mn (Mn–S–Mn 118°).", "The formation energy is relative to bcc Ba, fcc Sr (ferromagnetic in r²SCAN+rVV10, unlike the real metal; the moments lower that metal by about 8 meV per Sr atom), antiferromagnetic δ-Mn (lower in r²SCAN+rVV10 than its usual form) and orthorhombic S₈."]}, "run_times": {"relaxation_and_ground_state": ["The learned potential PET-OMat, first guess at the structure, which DFT may not use (24 atoms): 10 s on 4 vCPUs (AMD EPYC).", "r²SCAN+rVV10 single point, 4 runs (24 atoms, 16 k-points, spin-polarised): from 28 s to 36 s (both of those: light settings) on 4 vCPUs (AMD EPYC), summing to 2.2 min.", "r²SCAN+rVV10 single point, 10 runs (spin-polarised): from 8 s (24 atoms, 16 k-points, light settings) to 57 s (48 atoms, 48 k-points) on 16 vCPUs (AMD EPYC), summing to 3.8 min.", "r²SCAN+rVV10 relaxation, 2 runs (spin-polarised): 28 s (24 atoms, 16 k-points, 5 steps) and 37 s (48 atoms, 8 k-points, 4 steps) on 16 vCPUs (AMD EPYC).", "r²SCAN+rVV10 single point with band energies, 2 runs (48 atoms, 48 k-points, spin-polarised): 63 s (bands at 5 k-points) and 2.4 min (bands at 34 k-points) on 16 vCPUs (AMD EPYC).", "Together these used 2.4 vCPU-hours."]}}